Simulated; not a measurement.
{"formula": "Sr2In2O5", "space_group": "Ima2", "property": "surface energy and band edges", "of": {"face": "(0 1 0)", "termination": "half a plane of O, with O at 0.84 Å beneath it as cut"}, "method": {"name": "r²SCAN on a slab, with HSE06 for the band edges that are marked so", "program": "dft", "known_error": "In our tests on ten faces, ionisation energies were on average 0.4 eV off in HSE06 and 0.8 in r²SCAN, and up to 1.1 and 1.7 too low (MgO), and seven faces' affinities 0.3 and 0.4 eV off on average, and up to 0.9 and 1.2; the surface energy is untested."}, "notes": ["The cut leaves half of one plane on each side, and a face that ends in a whole plane can have very different values.", "The cut breaks 13.0 Sr–O (2.48 to 2.81 Å) and 6.5 In–O (2.10 to 2.11 Å) bonds per nm², for the two new faces together.", "The slab is bare and stoichiometric. A learned potential (PET-OMat) chose its cut and starting positions, from which r²SCAN relaxed it, with its middle held. A reconstruction may have been missed.", "The remaining notes are on the crystal's structure and ground state.", "The gap of an oxide of Zn, Cd, In or tetravalent Sn in r²SCAN is often half the real one."], "values": {"surface_energy_J_per_m2": 1.2, "ionisation_energy_eV": 5.83, "electron_affinity_eV": 4.37, "ionisation_energy_hse06_eV": 6.42, "electron_affinity_hse06_eV": 4.12, "gap_at_face_eV": 1.46, "tensile_surface_stress_averaged_over_directions_N_per_m": -0.6, "outer_atoms_move_out_from_slab_middle_A": {"O": -0.36}}, "structure": {"cell": {"a": 15.86, "b": 6.066, "c": 5.836}, "sites": [["Sr", "8c", 0.107, 0.0251, 0], ["In", "4a", 0, 0, 0.4864], ["In", "4b", 0.25, 0.5634, 0.028], ["O", "4b", 0.25, 0.6177, 0.3858], ["O", "8c", 0.0162, 0.7441, 0.2403], ["O", "8c", 0.1385, 0.0781, 0.4435]], "relaxed_in": "r²SCAN", "starting_structure": "a measured one from the Crystallography Open Database", "slab": {"atoms": 108, "thickness_A": 18.2, "surface_cell": {"a": 5.84, "b": 15.86, "gamma": 90.0}}}, "ground_state": {"method": "r²SCAN", "program": "dft", "energy_above_hull_meV_per_atom": 47, "magnetic_order": "none"}, "notes_on_the_results": {"notes": ["Another cut of this face gives 1.12 J/m²."]}, "run_times": {"this_property": ["The learned potential PET-OMat, screening and relaxations of candidate slabs, 4 runs (at most 128 atoms): from 1.8 min (1 face) to 5.6 min (12 faces) on 16 vCPUs, summing to 12 min.", "r²SCAN relaxation in a fixed cell, 6 runs (cell with vacuum): from 4.7 min (72 atoms, 6 k-points, 7 steps) to 26 min (108 atoms, 6 k-points, 7 steps) on 16 vCPUs (AMD EPYC), summing to 80 min.", "r²SCAN single point, 21 runs: from 28 s (36 atoms, 30 k-points) to 9.8 min (108 atoms, 8 k-points, cell with vacuum) on 16 vCPUs, summing to 54 min.", "r²SCAN single point, 3 runs (18 atoms): from 10 s (4×4×4 k-mesh) to 23 s (60 k-points) on 4 vCPUs (AMD EPYC), summing to 45 s.", "r²SCAN single point (108 atoms, 35 k-points, cell with vacuum): 10 min on 32 vCPUs (AMD EPYC).", "r²SCAN single point with band energies, 3 runs (108 atoms, cell with vacuum): from 18 min (8 k-points, bands at 18 k-points) to 23 min (12 k-points, bands at 17 k-points) on 16 vCPUs (AMD EPYC), summing to 61 min.", "r²SCAN single point with band energies, 2 runs (18 atoms, bands at 1 k-point): 10 s (32 k-points) and 13 s (64 k-points) on 4 vCPUs (AMD EPYC).", "HSE06 single point, 3 runs: from 1.9 min (18 atoms, 64 k-points) to 23 min (72 atoms, 3 k-points, cell with vacuum) on 16 vCPUs, summing to 45 min.", "HSE06 single point (72 atoms, 4 k-points, cell with vacuum): 32 min on 32 vCPUs (AMD EPYC).", "Together these used 90 vCPU-hours.", "These runs were for 6 cuts of its faces together."]}}